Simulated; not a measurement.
{"formula": "Ni3Sb2Te2", "space_group": "C2/m", "property": "electric field gradients and quadrupole couplings", "method": {"name": "r²SCAN", "program": "our DFT code", "known_error": "In our tests on 74 crystals, 83 quadrupole couplings of various elements lay typically 10% from the measured ones, and within 25% four times in five, though small ones can be far off."}, "notes": ["The gradients are for atoms at rest. Vzz is the tensor's principal value of largest size. A coupling is the size of eQVzz/h, for the isotope's tabulated quadrupole moment Q (Stone, IAEA, INDC(NDS)-0833, 2021). A site's number counts its element's sites in the structure's order.", "Spin–orbit coupling is left out, which can move the gradients at and beside Sb and Te. In our tests it moved some heavy elements' by next to nothing, and Bi's in Bi₂Se₃ by over half."], "caution": "Some of these results are doubtful; see the notes after them.", "values": {"sites": {"Ni1": {"Vzz_1e21_V_per_m2": -2.57, "asymmetry": 0.54, "isotope": "61Ni", "quadrupole_coupling_size_MHz": 10.1, "highest_NQR_line_MHz": 5.27}, "Ni2": {"Vzz_1e21_V_per_m2": 1.11, "asymmetry": 0.39, "isotope": "61Ni", "quadrupole_coupling_size_MHz": 4.35, "highest_NQR_line_MHz": 2.23}, "Sb": {"Vzz_1e21_V_per_m2": 12.8, "asymmetry": 0.15, "Vzz_axis": "at 74° to its shortest bond (to Ni)", "isotope": "121Sb", "quadrupole_coupling_size_MHz": 169, "highest_NQR_line_MHz": 50.3}, "Te": {"Vzz_1e21_V_per_m2": -19.5, "asymmetry": 0.38}}}, "structure": {"cell": {"a": 12.256, "b": 3.952, "c": 6.72, "beta": 122.25}, "sites": [["Ni", "2a", 0, 0, 0], ["Ni", "4i", 0.2565, 0, 0.2686], ["Sb", "4i", 0.3646, 0, 0.025], ["Te", "4i", 0.1218, 0, 0.4633]], "relaxed_in": "r²SCAN", "starting_structure": "a calculated one from the Alexandria database"}, "ground_state": {"method": "r²SCAN", "program": "our DFT code", "energy_above_hull_meV_per_atom": 61, "magnetic_order": "none"}, "notes_on_the_results": {"notes": ["By Löwdin's projections, Sb's p orbital along the axis of Vzz holds 1.06 electrons, and the two across it 1.18 each on average. These counts move charge from anions to cations, so they compare only between sites with like neighbours, and to about 0.03 electron. In our tests an imbalance of under 0.2 electron followed the gradient poorly.", "The gradient at Ni1 and Ni2 is less sure than the known error says. In our repeats of gradients over 0.3 × 10²¹ V/m² that passed our other checks, our DFT code's and VASP's sizes differed by over a quarter at 17 of 48 sites of Ni and 12 of 44 of Ir, against 4% of all others.", "At Ni1, Ni2 and Te, a coarser mesh of k-points may change the gradient by up to a quarter, or by 0.04 × 10²¹ V/m² where it is small."]}, "run_times": {"this_property": ["Our DFT code, r²SCAN single point with electric field gradients, 2 runs (7 atoms): 34 s (3,072 k-points) and 35 s (1,458 k-points) on 16 vCPUs (Intel Xeon).", "Our DFT code, r²SCAN single point (7 atoms, 675 k-points): 26 s on 16 vCPUs (Intel Xeon).", "Together these used 25 vCPU-minutes."]}}